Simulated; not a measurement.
{"formula": "CaMn3O6", "space_group": "P2_1/c", "property": "electric field gradients and quadrupole couplings", "method": {"name": "r²SCAN+U (U = 1.7 eV on Mn)", "program": "dft", "known_error": "In our tests on 74 crystals, none a known magnet or with a U, 83 quadrupole couplings lay typically 10% from the measured ones, but small ones can be far off, and in four salts with nearly degenerate d orbitals Fe's Mössbauer splittings were mostly 1.6 to 3 times too large."}, "notes": ["The gradients are for atoms at rest. Vzz is the tensor's principal value of largest size. A coupling is the size of eQVzz/h, for the isotope's tabulated quadrupole moment Q (Stone, IAEA, INDC(NDS)-0833, 2021). A site's number counts its element's sites in the structure's order.", "The gradients are those of the magnetic state, whose order, uneven filling of the orbitals or slight distortion can give a site a gradient or an asymmetry that the structure's symmetry forbids. Where it makes a site's atoms differ, the largest is given. An NQR line leaves out the hyperfine field of that order, which would split it.", "The remaining notes are on the crystal's structure and ground state.", "In our tests on oxides, the gap in r²SCAN with a U missed measured ones by 0.5 eV on average, and was about as often too wide as too narrow.", "r²SCAN+U can choose the wrong magnetic order, or give one to a crystal that really has none."], "caution": "Some of these results are doubtful; see the notes after them.", "values": {"sites": {"Ca1": {"Vzz_1e21_V_per_m2": 2.89, "asymmetry": 0.65, "isotope": "43Ca", "quadrupole_coupling_size_MHz": 2.85, "highest_NQR_line_MHz": 0.583}, "Ca2": {"Vzz_1e21_V_per_m2": 2.99, "asymmetry": 0.41, "isotope": "43Ca", "quadrupole_coupling_size_MHz": 2.95, "highest_NQR_line_MHz": 0.621}, "Mn1": {"Vzz_1e21_V_per_m2": -3.09, "asymmetry": 0.79, "Vzz_axis": "towards a neighbouring O", "isotope": "55Mn", "quadrupole_coupling_size_MHz": 24.7, "highest_NQR_line_MHz": 6.75}, "Mn2": {"Vzz_1e21_V_per_m2": 2.45, "asymmetry": 0.76, "Vzz_axis": "at 63° to its shortest bond (to O)", "isotope": "55Mn", "quadrupole_coupling_size_MHz": 19.5, "highest_NQR_line_MHz": 5.37}, "Mn3": {"Vzz_1e21_V_per_m2": 2.28, "asymmetry": 0.47, "Vzz_axis": "at 38° to its shortest bond (to O)", "isotope": "55Mn", "quadrupole_coupling_size_MHz": 18.2, "highest_NQR_line_MHz": 5.24}, "Mn4": {"Vzz_1e21_V_per_m2": -4.36, "asymmetry": 0.65, "Vzz_axis": "towards a neighbouring O", "isotope": "55Mn", "quadrupole_coupling_size_MHz": 34.8, "highest_NQR_line_MHz": 9.75}, "Mn5": {"Vzz_1e21_V_per_m2": -1.59, "asymmetry": 0.73, "Vzz_axis": "at 24° to its shortest bond (to O)", "isotope": "55Mn", "quadrupole_coupling_size_MHz": 12.7, "highest_NQR_line_MHz": 3.51}, "Mn6": {"Vzz_1e21_V_per_m2": 4.13, "asymmetry": 0.92, "Vzz_axis": "at 33° to its shortest bond (to O)", "isotope": "55Mn", "quadrupole_coupling_size_MHz": 33.0, "highest_NQR_line_MHz": 8.83}, "O1": {"Vzz_1e21_V_per_m2": -4.72, "asymmetry": 0.58, "isotope": "17O", "quadrupole_coupling_size_MHz": 2.92, "highest_NQR_line_MHz": 0.828}, "O2": {"Vzz_1e21_V_per_m2": 6.14, "asymmetry": 0.94, "isotope": "17O", "quadrupole_coupling_size_MHz": 3.8, "highest_NQR_line_MHz": 1.02}, "O3": {"Vzz_1e21_V_per_m2": -7.78, "asymmetry": 0.3, "isotope": "17O", "quadrupole_coupling_size_MHz": 4.82, "highest_NQR_line_MHz": 1.42}, "O4": {"Vzz_1e21_V_per_m2": 3.08, "asymmetry": 0.69, "isotope": "17O", "quadrupole_coupling_size_MHz": 1.91, "highest_NQR_line_MHz": 0.531}, "O5": {"Vzz_1e21_V_per_m2": 4.43, "asymmetry": 1.0, "isotope": "17O", "quadrupole_coupling_size_MHz": 2.74, "highest_NQR_line_MHz": 0.726}, "O6": {"Vzz_1e21_V_per_m2": -3.83, "asymmetry": 0.16, "isotope": "17O", "quadrupole_coupling_size_MHz": 2.37, "highest_NQR_line_MHz": 0.708}, "O7": {"Vzz_1e21_V_per_m2": -6.89, "asymmetry": 0.81, "isotope": "17O", "quadrupole_coupling_size_MHz": 4.27, "highest_NQR_line_MHz": 1.16}, "O8": {"Vzz_1e21_V_per_m2": -4.51, "asymmetry": 0.61, "isotope": "17O", "quadrupole_coupling_size_MHz": 2.79, "highest_NQR_line_MHz": 0.787}, "O9": {"Vzz_1e21_V_per_m2": -4.33, "asymmetry": 0.41, "isotope": "17O", "quadrupole_coupling_size_MHz": 2.68, "highest_NQR_line_MHz": 0.779}, "O10": {"Vzz_1e21_V_per_m2": -6.97, "asymmetry": 0.82, "isotope": "17O", "quadrupole_coupling_size_MHz": 4.32, "highest_NQR_line_MHz": 1.18}, "O11": {"Vzz_1e21_V_per_m2": 5.26, "asymmetry": 0.97, "isotope": "17O", "quadrupole_coupling_size_MHz": 3.25, "highest_NQR_line_MHz": 0.865}, "O12": {"Vzz_1e21_V_per_m2": -5.28, "asymmetry": 0.45, "isotope": "17O", "quadrupole_coupling_size_MHz": 3.27, "highest_NQR_line_MHz": 0.945}}}, "structure": {"cell": {"a": 8.514, "b": 11.345, "c": 10.715, "beta": 122.59}, "sites": [["Ca", "4e", 0.0531, 0.1665, 0.2457], ["Ca", "4e", 0.4433, 0.1654, 0.2439], ["Mn", "4e", 0.0306, 0.0941, 0.9197], ["Mn", "4e", 0.0416, 0.6164, 0.9413], ["Mn", "4e", 0.294, 0.1057, 0.568], ["Mn", "4e", 0.3082, 0.5954, 0.5846], ["Mn", "4e", 0.3685, 0.6175, 0.9263], ["Mn", "4e", 0.3602, 0.0966, 0.9089], ["O", "4e", 0.0381, 0.0807, 0.4274], ["O", "4e", 0.1024, 0.645, 0.7873], ["O", "4e", 0.0994, 0.692, 0.5266], ["O", "4e", 0.1609, 0.0251, 0.1171], ["O", "4e", 0.1733, 0.5216, 0.3907], ["O", "4e", 0.2101, 0.1686, 0.6912], ["O", "4e", 0.2276, 0.196, 0.9682], ["O", "4e", 0.2992, 0.5827, 0.0645], ["O", "4e", 0.3701, 0.0913, 0.4249], ["O", "4e", 0.4316, 0.7012, 0.538], ["O", "4e", 0.4461, 0.649, 0.7903], ["O", "4e", 0.4991, 0.5101, 0.3695]], "relaxed_in": "r²SCAN+U (U = 1.7 eV on Mn)", "starting_structure": "a measured one from the Crystallography Open Database"}, "ground_state": {"method": "r²SCAN+U", "program": "dft", "energy_above_hull_meV_per_atom": 5, "magnetic_order": "antiferromagnetic"}, "notes_on_the_results": {"notes": ["By Löwdin's projections, Mn1's d orbitals hold 4.98 electrons, and dxy + dx²−y² − (dxz + dyz)/2 − dz² is −0.02, with z along the axis of Vzz; Mn4's d orbitals hold 5.00 electrons, and dxy + dx²−y² − (dxz + dyz)/2 − dz² is −0.04, with z along the axis of Vzz; Mn6's d orbitals hold 5.04 electrons, and dxy + dx²−y² − (dxz + dyz)/2 − dz² is +0.27, with z along the axis of Vzz. These counts move charge from anions to cations, so they compare only between sites with like neighbours, and to about 0.03 electron. A positive imbalance makes Vzz more positive, but uneven p orbitals, which aren't counted, often outweigh it.", "Where the asymmetry is near 1, Vzz's sign and axis say little.", "The remaining notes are on the crystal's structure and ground state.", "The electrons with a U may settle in several states, and this is the lowest that a search found in this cell."]}, "run_times": {"this_property": ["r²SCAN+U single point with electric field gradients (160 atoms, 24 k-points, spin-polarised): 7.7 min on 32 vCPUs (AMD EPYC).", "r²SCAN+U single point (160 atoms, 24 k-points, spin-polarised): 11 min on 32 vCPUs (AMD EPYC).", "Together these used 10 vCPU-hours."]}}